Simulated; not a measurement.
{"fragment": "cyclo[C(CC)CCC(CH2)CHCH]", "formula": "C9H4", "face": "Ru(10-15)", "about": "Part of a network of reactions for the thermal atomic layer deposition of Ru on itself. The slab was cut from the crystal at rev-vdW-DF2's lattice (a = 2.711, c = 4.276 Å), and is 7.2 Å thick, with its lowest 50% of atoms held. It has narrow (0001) terraces, between steps of both close-packed sorts. In rev-vdW-DF2's tests of this slab with Cl, CO and an adatom, a finer k-mesh than the energies' moved an energy of adsorption by up to 0.01 eV (0.6%), a wider cell (where the site was the same) by 0.01 eV (0.6%), and more held layers by 0.13 eV (7.0%), where the percentages are of those energies' mean size.", "method": "Plane-wave PAW DFT. rev-vdW-DF2 made the structures and vibrations, from starts that learned potentials proposed, and r²SCAN+rVV10, optB88-vdW and RPBE are single points on those structures. optB88-vdW is close kin to rev-vdW-DF2, so their agreement shows little, and RPBE has no dispersion, so it binds large fragments too weakly. A star marks what is adsorbed. Each fragment is alone in its cell on a clean face, where a film that grows is crowded and rough. Energies are electronic, with no zero-point energy unless they say so. The slab is Ru80, with its lowest 40 atoms held, in a cell of 1.35 nm² by 22.5 Å, with a dipole correction. Its k-mesh is 2×2 shifted for structures and 3×3 for energies, which are extrapolated from a Gaussian smearing of 0.2 eV. Each energy had a search for lower electronic states. rev-vdW-DF2's also tested for a magnet, and the other methods have spin only where it found one. Free molecules and solids were relaxed in rev-vdW-DF2 too, in cells and meshes of their own, and each method has one cutoff for them and the slab. Atoms count as bonded within 1.22 times the sum of their covalent radii plus 0.1 Å, and hollows of different stacking aren't told apart. Wavenumbers are with the slab held still, so by the reduced mass the stretch of a bond to one of its atoms is too low, by up to about half where that atom is much the lighter.", "search": "The learned potential PET-MAD relaxed 112 starts, which were made by docking it at random sites. It then tried 96 changes to the lowest. Another learned potential relaxed 144 more starts. DFT relaxed 3 of the proposed structures.", "known_errors": ["Against 9 binding energies of H, O and small molecules on Ru, Rh and Ir, derived from measurements, the mean absolute error was 0.33 eV (29% of the mean size) in rev-vdW-DF2, 0.49 (43%) in r²SCAN+rVV10, 0.33 (29%) in optB88-vdW and 0.29 (25%) in RPBE. In rev-vdW-DF2, all of them were too strong. RPBE's error is mostly that of NH₃ and two alkanes, which it binds too weakly or not at all. In rev-vdW-DF2, 7 differences between them of over 0.2 eV (0.61 on average) were 25% off, and 100% had the right sign. So rev-vdW-DF2 missed our pass mark (0.2 eV and 25%, with differences under 50% off and 85% right in sign). Trends between faces are barely tested. No measured case had a halogen, a precursor or a large ligand, or was on Mo or a compound.", "A random 75 early fragments were searched again, about three times as hard and from another seed. In rev-vdW-DF2 that found a state over 0.1 eV lower (3% of a mean formation energy) in 6 of them, by at most 0.8 eV. The larger ones among them had had about 50 to 65 starts on PET-MAD, where later ones have 112."], "first_starts_that_became_something_else_on_PET-MAD": {"cyclo[C(CC)CCC(CH2)CHC]* + H*": 2, "cyclo[C(CC)CCC(CH2)CCH]* + H*": 2, "cyclo[C(CC)CCC(CH2)CH(CH)]*": 1, "cyclo[C(CC)CCCH2CCHCH]*": 1, "others": 1}, "formation_energy_eV": {"reaction": "9 CH4(g) → cyclo[C(CC)CCC(CH2)CHCH]* + 16 H2(g)", "rev-vdW-DF2": 8.05, "r²SCAN+rVV10": 9.1, "optB88-vdW": 8.34, "RPBE": 11.46, "range": "3.41 eV, 37% of their mean size (1.05 eV without RPBE)", "signs": "agree"}, "in_rev-vdW-DF2": {"bonded": "C to 3 Ru; C to 2 Ru (×3); C to 1 Ru (×5)", "bonds_to_the_slab_Å": {"C1–Ru(s)": [2.01, 2.04, 2.13], "C2–Ru(s)": [2.05, 2.27], "C3–Ru(s)": [2.5], "C4–Ru(s)": [2.05, 2.24], "C5–Ru(s)": [2.15, 2.17], "C6–Ru(s)": [2.48], "C7–Ru(s)": [2.15], "C10–Ru(s)": [2.21], "C12–Ru(s)": [2.48]}, "own_bonds_Å": {"C1–C2": 1.4, "C2–C3": 1.46, "C3–C4": 1.48, "C4–C5": 1.44, "C5–C6": 1.48, "C6–C7": 1.45, "C6–C10": 1.45, "C3–C12": 1.43, "C10–C12": 1.43}, "bader_charge_e": -1.61, "bader_charges_e": {"C1": -0.46, "C2": -0.31, "C3": -0.01, "C4": -0.28, "C5": -0.27, "C6": -0.05, "C7": -0.18, "C10": -0.12, "C12": -0.12}, "work_function_eV": {"clean": 4.87, "with_it": 4.51}, "d_band_centre_of_the_bonded_atoms_when_clean_eV": -1.46, "largest_move_of_a_slab_atom_Å": 0.18, "wavenumbers_cm-1": "140 187 240 274 314 328 376 412 429 452 455 475 500 542 587 621 630 647 713 773 795 838 904 949 963 1047 1085 1168 1214 1224 1262 1310 1385 1392 1406 2945 3038 3052 3068", "poses_and_their_eV_above_it_on_the_structures_mesh": [["C to 3 Ru; C to 2 Ru (×3); C to 1 Ru (×5)", 0.0], ["C to 3 Ru; C to 2 Ru (×3); C to 1 Ru (×5)", 0.15], ["C to 4 Ru; C to 2 Ru (×3); C to 1 Ru (×4)", 0.41]], "structure_Å": "C1 0.00 0.00 0.01; C2 0.96 -0.82 0.62; C3 0.97 -2.21 1.07; C4 0.09 -3.23 0.47; C5 0.38 -4.64 0.56; C6 1.57 -5.09 1.32; C7 1.93 -6.48 1.49; H8 2.57 -6.69 2.37; H9 1.12 -7.21 1.38; C10 2.36 -4.07 1.97; H11 3.11 -4.38 2.70; C12 2.08 -2.67 1.84; H13 2.65 -1.96 2.45; Ru(s) 0.26 1.39 -1.47; Ru(s) 0.55 -1.35 -1.54; Ru(s) -1.88 -0.22 -0.65; Ru(s) 2.86 -1.07 -0.10; Ru(s) 0.84 -4.04 -1.47; Ru(s) -1.58 -2.95 -0.68; Ru(s) -1.14 -5.61 -0.61; Ru(s) 3.20 -3.81 -0.06; Ru(s) 3.37 -6.50 -0.10"}, "run_times": ["a search for a fragment's poses with the learned potential PET-MAD (93 atoms): 759 s on 16 vCPUs (AMD EPYC).", "relaxations with a learned potential, and not DFT (93 atoms): 35 s on one shared H100.", "rev-vdW-DF2 relaxation of a slab, 4 runs (80 to 93 atoms): 45 to 272 s each on 16 vCPUs (AMD EPYC, Intel Xeon).", "rev-vdW-DF2 single point on a slab, with a search for lower electronic states, 3 runs (80 to 93 atoms): 29 to 623 s each on 16 vCPUs (AMD EPYC, Intel Xeon).", "r²SCAN+rVV10 single point on a slab, with a search for lower electronic states, 2 runs (80 to 93 atoms): 156 to 605 s each on 16 vCPUs (AMD EPYC, Intel Xeon).", "optB88-vdW single point on a slab, with a search for lower electronic states, 2 runs (80 to 93 atoms): 54 to 75 s each on 16 vCPUs (AMD EPYC).", "RPBE single point on a slab, with a search for lower electronic states, 2 runs (80 to 93 atoms): 37 to 58 s each on 16 vCPUs (AMD EPYC, Intel Xeon).", "rev-vdW-DF2 force constants of an adsorbate by finite differences in the DFT code, 3 runs (93 atoms): 1,110 to 1,713 s each on 16 vCPUs (Intel Xeon)."]}